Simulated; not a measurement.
{"formula": "Cs2Sb", "space_group": "Pnma", "property": "relaxed structure and ground state", "method": {"name": "r²SCAN+rVV10", "program": "dft", "spin_orbit_shift_from": {"band gap": "r²SCAN+rVV10+SOC", "formation energy": "r²SCAN+rVV10+SOC"}, "in_general": "The crystal is relaxed with density functional theory in a plane-wave PAW code, using r²SCAN+rVV10, with spin. That is r²SCAN, a meta-GGA functional, with the nonlocal rVV10 term for dispersion forces. DFT starts from a learned potential's guess (PET-MAD or PET-OMat) where that lies near the starting structure, and from the starting structure too where the guess goes far. A few collinear magnetic orders are tried wherever a moment survives, and the relaxation keeps the starting symmetry unless such an order lowers it. All this is at 0 K, for perfectly ordered crystals, without zero-point energy, spin–orbit coupling or a Hubbard U."}, "values": {"volume_Å3_per_atom": 47.23, "density_g_per_cm3": 4.54, "formation_energy_eV_per_atom": -0.617, "cohesive_energy_eV_per_atom": 2.07, "band_gap_eV": 0.59, "least_direct_gap_eV": 0.7, "formation_energy_with_spin_orbit_eV_per_atom": -0.619, "band_gap_with_spin_orbit_eV": 0.54, "magnetic_order": "none"}, "structure": {"cell": {"a": 16.051, "b": 6.346, "c": 11.129}, "sites": [["Cs", "4c", 0.0048, 0.25, 0.1727], ["Cs", "4c", 0.207, 0.25, 0.9123], ["Cs", "4c", 0.255, 0.25, 0.245], ["Cs", "4c", 0.4416, 0.25, 0.918], ["Sb", "4c", 0.1665, 0.25, 0.569], ["Sb", "4c", 0.347, 0.25, 0.5959]], "relaxed_in": "r²SCAN+rVV10", "starting_structure": "a measured one from the Crystallography Open Database", "before_relaxation": {"space_group": "Pnma", "cell": {"a": 15.985, "b": 6.319, "c": 10.995}, "sites": [["Cs", "4c", 0.0065, 0.25, 0.1743], ["Cs", "4c", 0.2044, 0.25, 0.9059], ["Cs", "4c", 0.2561, 0.25, 0.2398], ["Cs", "4c", 0.4393, 0.25, 0.9136], ["Sb", "4c", 0.1618, 0.25, 0.5629], ["Sb", "4c", 0.3436, 0.25, 0.5916]]}}, "measured": ["Measured at an unlisted temperature: a = 15.985 Å, b = 6.319 Å and c = 10.995 Å (Hirschle and Röhr, Zeitschrift für anorganische und allgemeine Chemie 626, 1992, 2000; COD 1526333). The relaxed volume is 2.1% larger. In the measured cell, the relaxed fractional coordinates put every atom within 0.11 Å of its measured place."], "notes_on_the_results": {"notes": ["Relaxed Cs₂Sb: space group Pnma, 24 atoms in the primitive cell, 47.23 Å³ per atom, 4.54 g/cm³", "Neighbours: Cs1 has 3 Sb (1 at 3.92 and 2 at 4.06 Å) and 8 Cs at 4.10 to 4.75 Å. Cs2 has 7 Cs (4 at 3.73 to 3.78 and 3 at 4.35 to 4.75 Å) and 6 Sb at 3.87 to 4.18 Å. Cs3 has 5 Cs at 3.73 to 4.11 Å and 6 Sb (1 at 3.88, 4 at 3.94 and 1 at 4.18 Å). Cs4 has 4 Sb (1 at 3.61, 1 at 3.89 and 2 at 3.99 Å) and 7 Cs at 3.77 to 4.71 Å. Sb1 has 1 Sb at 2.91 Å and 9 Cs at 3.61 to 4.15 Å. Sb2 has 1 Sb at 2.91 Å and 10 Cs at 3.87 to 4.18 Å.", "DFT ends in this structure both from the starting structure and from a learned potential's guess.", "Formation energy: −0.617 eV per atom, from bcc Cs (space group Im-3m) and rhombohedral Sb (space group R-3m).", "Magnetism: no moments survive from a start with parallel spins.", "Band gap (r²SCAN+rVV10): 0.59 eV, indirect, from a point near k = (0.37, 0.26, 0) to Γ. At their nearest, the two edges' k-points lie 0.30 Å⁻¹ apart. The least direct gap is 0.70 eV, at Γ. Here k is in the reciprocal axes of the conventional cell.", "Band gap in r²SCAN+rVV10, with spin–orbit coupling: 0.54 eV, against 0.59 eV without it. With it the least direct gap is 0.60 eV.", "In r²SCAN+rVV10 the coupling lowers the formation energy by 0.002 eV per atom, to −0.619."]}, "run_times": {"this_calculation": ["r²SCAN+rVV10 single point, 2 runs (24 atoms, spin-polarised): 23 s (12 k-points) and 33 s (8 k-points) on 16 vCPUs.", "r²SCAN+rVV10 single point (24 atoms, 12 k-points): 17 s on 4 vCPUs (AMD EPYC).", "r²SCAN+rVV10 relaxation, 3 runs (24 atoms): from 15 s (36 k-points, 2 steps) to 67 s (24 k-points, 7 steps) on 16 vCPUs, summing to 1.8 min.", "r²SCAN+rVV10 single point with band energies, 3 runs (24 atoms, 24 k-points): from 11 s (bands at 10 k-points) to 39 s (bands at 55 k-points) on 16 vCPUs (AMD EPYC), summing to 65 s.", "r²SCAN+rVV10+SOC single point with band energies (24 atoms, 12 k-points, bands at 12 k-points): 35 s on 16 vCPUs (AMD EPYC).", "Together these used 72 vCPU-minutes."]}}